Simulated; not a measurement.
{"material": "amorphous P₀.₇Hf₀.₃O₂.₃₅ on GaN", "family": "amorphous insulators on GaN and silicon carbide", "design": {"channel": "GaN", "host": "P", "guest": "Hf", "share": 0.3, "nitrogen": 0}, "what": "one periodic stack of amorphous P₀.₇Hf₀.₃O₂.₃₅ and GaN(0001), with two interfaces", "formula": "Ga120Hf10H18N120O89P24", "method": "Quenched from the melt with the learned potential PET-MAD, and partly relaxed in r²SCAN with the channel's inner planes held. The barriers use this stack's line-up, HSE06 edges for the channel, and dielectric-dependent PBE0 edges for the vibrating glass. The channel is two mirrored halves, whose backs are capped with hydrogen and face each other across a gap.", "check_against_measurements": {"summary": "Barriers for holes were compared with 18 photoemission values from three groups, mostly of simple oxides on GaN. A change of insulator within one group's values was 0.63 eV off, against 1.03 eV for predicting no change, but among the metal oxides alone it was hardly better than predicting no change. Barriers for electrons failed the same check (1.6 eV off, no better than no change), and oxynitrides, the interface's own dipole and the other properties are unchecked.", "properties": {"barrier for holes": {"bar": "missed, with an error in a change of 0.63 eV, where 0.5 was allowed and predicting no change gives 1.03", "least_change_taken_as_resolved": "0.65 eV"}}, "failed": {"barrier for electrons": "an error in a change of 1.63 eV, against a bar of 0.50 and 1.60 for predicting no change"}}, "known_limit": "Against 12 measured cases on GaN and SiC, ten of this method's conduction edges were within about 0.8 eV, as often high as low. MgO's was about 3 eV too low, and that of an oxide of Al and Ti 1.5 eV too high. So a change in the barrier for electrons between insulators was no better than predicting none.", "caveats": ["By our own rule, a cell is partly crystallised if its cations' strongest Bragg peak is over half a perfect crystal's. Glassy ones have 0.15 to 0.4 of it, and some lie between.", "The hybrid's gaps of these glasses can miss those of real films by about 2 eV either way. Silica's is 9.9 eV against a measured 8.9 (Afanas'ev and Stesmans, 2000), and MgO's barriers on GaN are 2.3 eV for holes and 0.1 for electrons, against a measured 1.2 and 2.8 (Supardan and colleagues, 2019)."], "quench_ps": 13.8, "partly_crystallised": false, "strongest_bragg_peak_of_the_cations": 0.211, "barriers_ev": {"electrons": 3.235, "holes": 2.519}, "r2scan_gap_at_one_k_point_ev": 0.129, "largest_force_left_ev_angstrom": 0.109, "structure_from_learned_potential": {"lattice_angstrom": [[9.567, 5.524, 0.0], [-9.567, 5.524, 0.0], [0.0, 0.0, 49.592]], "sites_fractional": [["Ga", 0.9985, 0.5012, 0.5641], ["Ga", 0.166, 0.8387, 0.5673], ["Ga", 0.9996, 0.0058, 0.5642], ["Ga", 0.1639, 0.3339, 0.564], ["Ga", 0.3313, 0.6712, 0.5647], ["Ga", 0.3383, 0.1686, 0.5681], ["Ga", 0.5, 0.5028, 0.562], ["Ga", 0.6716, 0.8375, 0.5646], ["Ga", 0.5095, 0.0064, 0.5668], ["Ga", 0.6561, 0.3275, 0.5639], ["Ga", 0.83, 0.6654, 0.5659], ["Ga", 0.8342, 0.1741, 0.5636], ["N", 0.1643, 0.6721, 0.5532], ["N", 0.3378, 0.0016, 0.5545], ["N", 0.1697, 0.1687, 0.5531], ["N", 0.3315, 0.5036, 0.5532], ["N", 0.5016, 0.8324, 0.5528], ["N", 0.4925, 0.335, 0.5509], ["N", 0.6677, 0.6684, 0.5518], ["N", 0.8338, 0.0064, 0.5521], ["N", 0.6687, 0.169, 0.551], ["N", 0.8279, 0.4973, 0.5531], ["N", 0.9961, 0.8343, 0.5536], ["N", 0.0016, 0.3377, 0.5505], ["Ga", 0.1663, 0.6679, 0.5135], ["Ga", 0.3345, 0.0007, 0.5145], ["Ga", 0.1681, 0.1671, 0.5136], ["Ga", 0.3327, 0.5005, 0.5131], ["Ga", 0.5005, 0.8337, 0.5135], ["Ga", 0.4983, 0.3324, 0.5126], ["Ga", 0.6676, 0.6672, 0.5127], ["Ga", 0.8334, 0.0011, 0.5129], ["Ga", 0.6666, 0.1664, 0.5127], ["Ga", 0.8322, 0.4992, 0.5134], ["Ga", 0.9996, 0.8331, 0.5137], ["Ga", 0.9999, 0.3337, 0.5123], ["N", 0.0, 0.5, 0.5005], ["N", 0.1667, 0.8333, 0.5005], ["N", 0.0, 0.0, 0.5005], ["N", 0.1667, 0.3333, 0.5005], ["N", 0.3333, 0.6667, 0.5005], ["N", 0.3333, 0.1667, 0.5005], ["N", 0.5, 0.5, 0.5005], ["N", 0.6667, 0.8333, 0.5005], ["N", 0.5, 0.0, 0.5005], ["N", 0.6667, 0.3333, 0.5005], ["N", 0.8333, 0.6667, 0.5005], ["N", 0.8333, 0.1667, 0.5005], ["Ga", 0.0, 0.5, 0.461], ["Ga", 0.1667, 0.8333, 0.461], ["Ga", 0.0, 0.0, 0.461], ["Ga", 0.1667, 0.3333, 0.461], ["Ga", 0.3333, 0.6667, 0.461], ["Ga", 0.3333, 0.1667, 0.461], ["Ga", 0.5, 0.5, 0.461], ["Ga", 0.6667, 0.8333, 0.461], ["Ga", 0.5, 0.0, 0.461], ["Ga", 0.6667, 0.3333, 0.461], ["Ga", 0.8333, 0.6667, 0.461], ["Ga", 0.8333, 0.1667, 0.461], ["N", 0.1667, 0.6667, 0.4481], ["N", 0.3333, 1.0, 0.4481], ["N", 0.1667, 0.1667, 0.4481], ["N", 0.3333, 0.5, 0.4481], ["N", 0.5, 0.8333, 0.4481], ["N", 0.5, 0.3333, 0.4481], ["N", 0.6667, 0.6667, 0.4481], ["N", 0.8333, 1.0, 0.4481], ["N", 0.6667, 0.1667, 0.4481], ["N", 0.8333, 0.5, 0.4481], ["N", 0.0, 0.8333, 0.4481], ["N", 1.0, 0.3333, 0.4481], ["Ga", 0.1667, 0.6667, 0.4087], ["Ga", 0.3333, 1.0, 0.4087], ["Ga", 0.1667, 0.1667, 0.4087], ["Ga", 0.3333, 0.5, 0.4087], ["Ga", 0.5, 0.8333, 0.4087], ["Ga", 0.5, 0.3333, 0.4087], ["Ga", 0.6667, 0.6667, 0.4087], ["Ga", 0.8333, 1.0, 0.4087], ["Ga", 0.6667, 0.1667, 0.4087], ["Ga", 0.8333, 0.5, 0.4087], ["Ga", 0.0, 0.8333, 0.4087], ["Ga", 1.0, 0.3333, 0.4087], ["N", 0.0, 0.5, 0.3958], ["N", 0.1667, 0.8333, 0.3958], ["N", 0.0, 0.0, 0.3958], ["N", 0.1667, 0.3333, 0.3958], ["N", 0.3333, 0.6667, 0.3958], ["N", 0.3333, 0.1667, 0.3958], ["N", 0.5, 0.5, 0.3958], ["N", 0.6667, 0.8333, 0.3958], ["N", 0.5, 0.0, 0.3958], ["N", 0.6667, 0.3333, 0.3958], ["N", 0.8333, 0.6667, 0.3958], ["N", 0.8333, 0.1667, 0.3958], ["Ga", 0.0, 0.5, 0.3563], ["Ga", 0.1667, 0.8333, 0.3563], ["Ga", 0.0, 0.0, 0.3563], ["Ga", 0.1667, 0.3333, 0.3563], ["Ga", 0.3333, 0.6667, 0.3563], ["Ga", 0.3333, 0.1667, 0.3563], ["Ga", 0.5, 0.5, 0.3563], ["Ga", 0.6667, 0.8333, 0.3563], ["Ga", 0.5, 0.0, 0.3563], ["Ga", 0.6667, 0.3333, 0.3563], ["Ga", 0.8333, 0.6667, 0.3563], ["Ga", 0.8333, 0.1667, 0.3563], ["N", 0.1667, 0.6667, 0.3434], ["N", 0.3333, 1.0, 0.3434], ["N", 0.1667, 0.1667, 0.3434], ["N", 0.3333, 0.5, 0.3434], ["N", 0.5, 0.8333, 0.3434], ["N", 0.5, 0.3333, 0.3434], ["N", 0.6667, 0.6667, 0.3434], ["N", 0.8333, 1.0, 0.3434], ["N", 0.6667, 0.1667, 0.3434], ["N", 0.8333, 0.5, 0.3434], ["N", 0.0, 0.8333, 0.3434], ["N", 1.0, 0.3333, 0.3434], ["H", 0.3333, 1.0, 0.3228], ["H", 0.1667, 0.1667, 0.3228], ["H", 0.3333, 0.5, 0.3228], ["H", 0.5, 0.8333, 0.3228], ["H", 0.6667, 0.6667, 0.3228], ["H", 0.6667, 0.1667, 0.3228], ["H", 0.8333, 0.5, 0.3228], ["H", 0.0, 0.8333, 0.3228], ["H", 1.0, 0.3333, 0.3228], ["Ga", 0.9985, 0.4986, 0.0028], ["Ga", 0.1636, 0.8249, 0.9984], ["Ga", 0.9978, 0.9974, 0.0004], ["Ga", 0.1687, 0.3342, 0.0002], ["Ga", 0.3286, 0.6646, 0.9996], ["Ga", 0.3335, 0.1664, 0.0062], ["Ga", 0.5032, 0.5015, 0.9988], ["Ga", 0.6628, 0.8364, 0.9982], ["Ga", 0.5008, 0.9971, 0.999], ["Ga", 0.6676, 0.3344, 0.9991], ["Ga", 0.8282, 0.6613, 0.9984], ["Ga", 0.8382, 0.1671, 1.0], ["N", 0.1663, 0.6663, 0.0147], ["N", 0.3308, 0.9962, 0.0117], ["N", 0.1658, 0.1646, 0.0139], ["N", 0.3355, 0.4997, 0.0119], ["N", 0.4948, 0.8295, 0.013], ["N", 0.4998, 0.3325, 0.0137], ["N", 0.6664, 0.6714, 0.0123], ["N", 0.8325, 0.9986, 0.0131], ["N", 0.669, 0.1668, 0.0115], ["N", 0.8313, 0.4985, 0.0138], ["N", 0.9986, 0.83, 0.0111], ["N", 0.0028, 0.333, 0.014], ["Ga", 0.1673, 0.6669, 0.0529], ["Ga", 0.3329, 0.9974, 0.0523], ["Ga", 0.1652, 0.1665, 0.0531], ["Ga", 0.3341, 0.5004, 0.0517], ["Ga", 0.4996, 0.8322, 0.0519], ["Ga", 0.5018, 0.3351, 0.0529], ["Ga", 0.6671, 0.6683, 0.0514], ["Ga", 0.8324, 0.9993, 0.0521], ["Ga", 0.6675, 0.1672, 0.0515], ["Ga", 0.833, 0.5003, 0.0525], ["Ga", 0.9995, 0.832, 0.0513], ["Ga", 0.0003, 0.3332, 0.0527], ["N", 0.0, 0.5, 0.0653], ["N", 0.1667, 0.8333, 0.0653], ["N", 0.0, 0.0, 0.0653], ["N", 0.1667, 0.3333, 0.0653], ["N", 0.3333, 0.6667, 0.0653], ["N", 0.3333, 0.1667, 0.0653], ["N", 0.5, 0.5, 0.0653], ["N", 0.6667, 0.8333, 0.0653], ["N", 0.5, 0.0, 0.0653], ["N", 0.6667, 0.3333, 0.0653], ["N", 0.8333, 0.6667, 0.0653], ["N", 0.8333, 0.1667, 0.0653], ["Ga", 0.0, 0.5, 0.1047], ["Ga", 0.1667, 0.8333, 0.1047], ["Ga", 0.0, 0.0, 0.1047], ["Ga", 0.1667, 0.3333, 0.1047], ["Ga", 0.3333, 0.6667, 0.1047], ["Ga", 0.3333, 0.1667, 0.1047], ["Ga", 0.5, 0.5, 0.1047], ["Ga", 0.6667, 0.8333, 0.1047], ["Ga", 0.5, 0.0, 0.1047], ["Ga", 0.6667, 0.3333, 0.1047], ["Ga", 0.8333, 0.6667, 0.1047], ["Ga", 0.8333, 0.1667, 0.1047], ["N", 0.1667, 0.6667, 0.1177], ["N", 0.3333, 1.0, 0.1177], ["N", 0.1667, 0.1667, 0.1177], ["N", 0.3333, 0.5, 0.1177], ["N", 0.5, 0.8333, 0.1177], ["N", 0.5, 0.3333, 0.1177], ["N", 0.6667, 0.6667, 0.1177], ["N", 0.8333, 1.0, 0.1177], ["N", 0.6667, 0.1667, 0.1177], ["N", 0.8333, 0.5, 0.1177], ["N", 0.0, 0.8333, 0.1177], ["N", 1.0, 0.3333, 0.1177], ["Ga", 0.1667, 0.6667, 0.1571], ["Ga", 0.3333, 1.0, 0.1571], ["Ga", 0.1667, 0.1667, 0.1571], ["Ga", 0.3333, 0.5, 0.1571], ["Ga", 0.5, 0.8333, 0.1571], ["Ga", 0.5, 0.3333, 0.1571], ["Ga", 0.6667, 0.6667, 0.1571], ["Ga", 0.8333, 1.0, 0.1571], ["Ga", 0.6667, 0.1667, 0.1571], ["Ga", 0.8333, 0.5, 0.1571], ["Ga", 0.0, 0.8333, 0.1571], ["Ga", 1.0, 0.3333, 0.1571], ["N", 0.0, 0.5, 0.17], ["N", 0.1667, 0.8333, 0.17], ["N", 0.0, 0.0, 0.17], ["N", 0.1667, 0.3333, 0.17], ["N", 0.3333, 0.6667, 0.17], ["N", 0.3333, 0.1667, 0.17], ["N", 0.5, 0.5, 0.17], ["N", 0.6667, 0.8333, 0.17], ["N", 0.5, 0.0, 0.17], ["N", 0.6667, 0.3333, 0.17], ["N", 0.8333, 0.6667, 0.17], ["N", 0.8333, 0.1667, 0.17], ["Ga", 0.0, 0.5, 0.2095], ["Ga", 0.1667, 0.8333, 0.2095], ["Ga", 0.0, 0.0, 0.2095], ["Ga", 0.1667, 0.3333, 0.2095], ["Ga", 0.3333, 0.6667, 0.2095], ["Ga", 0.3333, 0.1667, 0.2095], ["Ga", 0.5, 0.5, 0.2095], ["Ga", 0.6667, 0.8333, 0.2095], ["Ga", 0.5, 0.0, 0.2095], ["Ga", 0.6667, 0.3333, 0.2095], ["Ga", 0.8333, 0.6667, 0.2095], ["Ga", 0.8333, 0.1667, 0.2095], ["N", 0.1667, 0.6667, 0.2224], ["N", 0.3333, 1.0, 0.2224], ["N", 0.1667, 0.1667, 0.2224], ["N", 0.3333, 0.5, 0.2224], ["N", 0.5, 0.8333, 0.2224], ["N", 0.5, 0.3333, 0.2224], ["N", 0.6667, 0.6667, 0.2224], ["N", 0.8333, 1.0, 0.2224], ["N", 0.6667, 0.1667, 0.2224], ["N", 0.8333, 0.5, 0.2224], ["N", 0.0, 0.8333, 0.2224], ["N", 1.0, 0.3333, 0.2224], ["H", 0.3333, 1.0, 0.243], ["H", 0.1667, 0.1667, 0.243], ["H", 0.3333, 0.5, 0.243], ["H", 0.5, 0.8333, 0.243], ["H", 0.6667, 0.6667, 0.243], ["H", 0.6667, 0.1667, 0.243], ["H", 0.8333, 0.5, 0.243], ["H", 0.0, 0.8333, 0.243], ["H", 1.0, 0.3333, 0.243], ["Hf", 0.858, 0.2277, 0.9143], ["Hf", 0.5934, 0.0133, 0.6378], ["O", 0.3953, 0.3204, 0.6954], ["O", 0.6952, 0.4127, 0.6341], ["O", 0.6576, 0.4879, 0.9211], ["O", 0.0879, 0.6352, 0.6809], ["O", 0.5859, 0.0447, 0.8402], ["O", 0.8177, 0.7516, 0.7402], ["O", 0.1533, 0.7772, 0.962], ["O", 0.1653, 0.3019, 0.6805], ["P", 0.8016, 0.74, 0.7729], ["P", 0.1464, 0.6384, 0.9536], ["O", 0.928, 0.7446, 0.7845], ["O", 0.0334, 0.3927, 0.8937], ["O", 0.9627, 0.4347, 0.7635], ["O", 0.7263, 0.1341, 0.6685], ["O", 0.5317, 0.189, 0.8723], ["O", 0.527, 0.4894, 0.9632], ["O", 0.8677, 0.2176, 0.6003], ["P", 0.2799, 0.6923, 0.8021], ["O", 0.6863, 0.6305, 0.639], ["Hf", 0.4798, 0.2371, 0.7828], ["O", 0.2423, 0.7284, 0.7744], ["O", 0.8717, 0.5008, 0.81], ["O", 0.1825, 0.164, 0.7521], ["O", 0.5559, 0.2425, 0.5942], ["P", 0.4077, 0.608, 0.7068], ["O", 0.8994, 0.3732, 0.6863], ["O", 0.1281, 0.2206, 0.7973], ["P", 0.8495, 0.9275, 0.6189], ["P", 0.66, 0.4905, 0.9506], ["O", 0.8414, 0.6218, 0.6029], ["O", 0.006, 0.4791, 0.6012], ["O", 0.7954, 0.8772, 0.7798], ["O", 0.901, 0.1917, 0.9643], ["O", 0.005, 0.1696, 0.9233], ["Hf", 0.1344, 0.9859, 0.6285], ["O", 0.2926, 0.1266, 0.8017], ["O", 0.4945, 0.6686, 0.6295], ["P", 0.9993, 0.5075, 0.902], ["O", 0.6216, 0.9175, 0.8048], ["O", 0.7809, 0.1835, 0.7181], ["O", 0.7542, 0.8211, 0.5974], ["O", 0.1349, 0.3427, 0.6008], ["O", 0.1485, 0.864, 0.6033], ["O", 0.7006, 0.0198, 0.7592], ["O", 0.988, 0.5958, 0.8815], ["P", 0.5734, 0.9328, 0.9441], ["O", 0.1676, 0.1015, 0.7037], ["O", 0.7475, 0.1488, 0.879], ["O", 0.5272, 0.5024, 0.5997], ["P", 0.3582, 0.6869, 0.6312], ["O", 0.4601, 0.5664, 0.7304], ["O", 0.5444, 0.7589, 0.7639], ["O", 0.6354, 0.2666, 0.7523], ["O", 0.6559, 0.8838, 0.9633], ["O", 0.1613, 0.2944, 0.9637], ["P", 0.25, 0.2279, 0.6835], ["Hf", 0.4434, 0.5321, 0.7733], ["O", 0.2802, 0.6402, 0.9633], ["O", 0.4175, 0.8266, 0.645], ["Hf", 0.0973, 0.4472, 0.675], ["O", 0.9919, 0.0316, 0.6027], ["O", 0.4914, 0.9831, 0.9629], ["O", 0.4957, 0.0538, 0.7927], ["P", 0.0225, 0.1694, 0.9536], ["O", 0.0012, 0.3404, 0.6414], ["O", 0.292, 0.1537, 0.6053], ["P", 0.2088, 0.0655, 0.7328], ["O", 0.4803, 0.1028, 0.6442], ["O", 0.6186, 0.338, 0.8105], ["O", 0.1207, 0.9172, 0.7381], ["O", 0.6394, 0.2696, 0.6934], ["O", 0.576, 0.9917, 0.5993], ["O", 0.1278, 0.615, 0.9229], ["P", 0.5301, 0.5508, 0.6285], ["P", 0.6489, 0.1772, 0.8629], ["O", 0.9821, 0.203, 0.7574], ["P", 0.0202, 0.7177, 0.6731], ["Hf", 0.0187, 0.6104, 0.781], ["P", 0.5183, 0.9719, 0.8141], ["O", 0.9051, 0.6231, 0.6513], ["O", 0.119, 0.8589, 0.6618], ["P", 0.7591, 0.2368, 0.6915], ["O", 0.3779, 0.8333, 0.8195], ["O", 0.9585, 0.629, 0.7391], ["Hf", 0.4741, 0.2552, 0.6279], ["O", 0.9288, 0.7331, 0.6962], ["O", 0.4821, 0.8294, 0.924], ["O", 0.3919, 0.374, 0.8023], ["O", 0.7733, 0.9881, 0.6332], ["O", 0.6889, 0.0699, 0.931], ["O", 0.9207, 0.8754, 0.6385], ["O", 0.3162, 0.6847, 0.6022], ["P", 0.1277, 0.2539, 0.7668], ["O", 0.663, 0.6154, 0.78], ["O", 0.2491, 0.5679, 0.6473], ["P", 0.0032, 0.3446, 0.6109], ["P", 0.8574, 0.6518, 0.7237], ["O", 0.7195, 0.5266, 0.7156], ["P", 0.6589, 0.8923, 0.7752], ["P", 0.7628, 0.3521, 0.8157], ["O", 0.0175, 0.5124, 0.9662], ["P", 0.7842, 0.5671, 0.6305], ["O", 0.2342, 0.4051, 0.7613], ["O", 0.2547, 0.1591, 0.6568], ["O", 0.4448, 0.4236, 0.6451], ["O", 0.368, 0.1281, 0.7336], ["O", 0.6594, 0.3577, 0.9633], ["O", 0.2347, 0.2346, 0.8434], ["Hf", 0.5481, 0.3264, 0.7224], ["O", 0.8679, 0.4114, 0.9203], ["O", 0.7774, 0.2445, 0.7987], ["O", 0.1386, 0.6168, 0.8155], ["O", 0.7626, 0.3105, 0.8455], ["Hf", 0.8123, 0.2419, 0.758], ["O", 0.5027, 0.6973, 0.6859], ["O", 0.0086, 0.0314, 0.9637], ["O", 0.4808, 0.3795, 0.7561], ["P", 0.2631, 0.2375, 0.8151], ["O", 0.3608, 0.6148, 0.8007], ["O", 0.7924, 0.6233, 0.9628], ["O", 0.2535, 0.5497, 0.7052]]}, "structure_after_r2scan": {"lattice_angstrom": [[9.567, 5.524, 0.0], [-9.567, 5.524, 0.0], [0.0, 0.0, 49.592]], "sites_fractional": [["Ga", 0.0004, 0.5012, 0.5645], ["Ga", 0.1692, 0.838, 0.5674], ["Ga", 0.0017, 0.0051, 0.5644], ["Ga", 0.166, 0.3341, 0.5643], ["Ga", 0.334, 0.6721, 0.5653], ["Ga", 0.3376, 0.1667, 0.5678], ["Ga", 0.5029, 0.5015, 0.5626], ["Ga", 0.6741, 0.838, 0.5652], ["Ga", 0.5135, 0.0062, 0.5669], ["Ga", 0.6595, 0.3274, 0.5642], ["Ga", 0.8327, 0.666, 0.5667], ["Ga", 0.8357, 0.1739, 0.5649], ["N", 0.1667, 0.6711, 0.5533], ["N", 0.3407, 0.0014, 0.5545], ["N", 0.1709, 0.1687, 0.5531], ["N", 0.3345, 0.5039, 0.5538], ["N", 0.5039, 0.8319, 0.5529], ["N", 0.4946, 0.3331, 0.5514], ["N", 0.6699, 0.6682, 0.5523], ["N", 0.8363, 0.0069, 0.5527], ["N", 0.6721, 0.1694, 0.5511], ["N", 0.8305, 0.4983, 0.5534], ["N", 0.999, 0.8342, 0.5539], ["N", 0.0029, 0.3372, 0.551], ["Ga", 0.1666, 0.6678, 0.5136], ["Ga", 0.3349, 0.0006, 0.5145], ["Ga", 0.1681, 0.1672, 0.5135], ["Ga", 0.3332, 0.5008, 0.5134], ["Ga", 0.5008, 0.8336, 0.5135], ["Ga", 0.4986, 0.3321, 0.5127], ["Ga", 0.6679, 0.6673, 0.513], ["Ga", 0.8336, 0.0014, 0.5132], ["Ga", 0.6673, 0.1665, 0.5127], ["Ga", 0.8325, 0.4994, 0.5136], ["Ga", 0.9998, 0.8329, 0.5139], ["Ga", 0.9998, 0.3334, 0.5126], ["N", 0.0, 0.5, 0.5005], ["N", 0.1667, 0.8333, 0.5005], ["N", 0.0, 0.0, 0.5005], ["N", 0.1667, 0.3333, 0.5005], ["N", 0.3333, 0.6667, 0.5005], ["N", 0.3333, 0.1667, 0.5005], ["N", 0.5, 0.5, 0.5005], ["N", 0.6667, 0.8333, 0.5005], ["N", 0.5, 0.0, 0.5005], ["N", 0.6667, 0.3333, 0.5005], ["N", 0.8333, 0.6667, 0.5005], ["N", 0.8333, 0.1667, 0.5005], ["Ga", 0.0, 0.5, 0.461], ["Ga", 0.1667, 0.8333, 0.461], ["Ga", 0.0, 0.0, 0.461], ["Ga", 0.1667, 0.3333, 0.461], ["Ga", 0.3333, 0.6667, 0.461], ["Ga", 0.3333, 0.1667, 0.461], ["Ga", 0.5, 0.5, 0.461], ["Ga", 0.6667, 0.8333, 0.461], ["Ga", 0.5, 0.0, 0.461], ["Ga", 0.6667, 0.3333, 0.461], ["Ga", 0.8333, 0.6667, 0.461], ["Ga", 0.8333, 0.1667, 0.461], ["N", 0.1667, 0.6667, 0.4481], ["N", 0.3333, 1.0, 0.4481], ["N", 0.1667, 0.1667, 0.4481], ["N", 0.3333, 0.5, 0.4481], ["N", 0.5, 0.8333, 0.4481], ["N", 0.5, 0.3333, 0.4481], ["N", 0.6667, 0.6667, 0.4481], ["N", 0.8333, 1.0, 0.4481], ["N", 0.6667, 0.1667, 0.4481], ["N", 0.8333, 0.5, 0.4481], ["N", 0.0, 0.8333, 0.4481], ["N", 1.0, 0.3333, 0.4481], ["Ga", 0.1667, 0.6667, 0.4087], ["Ga", 0.3333, 1.0, 0.4087], ["Ga", 0.1667, 0.1667, 0.4087], ["Ga", 0.3333, 0.5, 0.4087], ["Ga", 0.5, 0.8333, 0.4087], ["Ga", 0.5, 0.3333, 0.4087], ["Ga", 0.6667, 0.6667, 0.4087], ["Ga", 0.8333, 1.0, 0.4087], ["Ga", 0.6667, 0.1667, 0.4087], ["Ga", 0.8333, 0.5, 0.4087], ["Ga", 0.0, 0.8333, 0.4087], ["Ga", 1.0, 0.3333, 0.4087], ["N", 0.0, 0.5, 0.3958], ["N", 0.1667, 0.8333, 0.3958], ["N", 0.0, 0.0, 0.3958], ["N", 0.1667, 0.3333, 0.3958], ["N", 0.3333, 0.6667, 0.3958], ["N", 0.3333, 0.1667, 0.3958], ["N", 0.5, 0.5, 0.3958], ["N", 0.6667, 0.8333, 0.3958], ["N", 0.5, 0.0, 0.3958], ["N", 0.6667, 0.3333, 0.3958], ["N", 0.8333, 0.6667, 0.3958], ["N", 0.8333, 0.1667, 0.3958], ["Ga", 0.0, 0.5, 0.3563], ["Ga", 0.1667, 0.8333, 0.3563], ["Ga", 0.0, 0.0, 0.3563], ["Ga", 0.1667, 0.3333, 0.3563], ["Ga", 0.3333, 0.6667, 0.3563], ["Ga", 0.3333, 0.1667, 0.3563], ["Ga", 0.5, 0.5, 0.3563], ["Ga", 0.6667, 0.8333, 0.3563], ["Ga", 0.5, 0.0, 0.3563], ["Ga", 0.6667, 0.3333, 0.3563], ["Ga", 0.8333, 0.6667, 0.3563], ["Ga", 0.8333, 0.1667, 0.3563], ["N", 0.1667, 0.6667, 0.3434], ["N", 0.3333, 1.0, 0.3434], ["N", 0.1667, 0.1667, 0.3434], ["N", 0.3333, 0.5, 0.3434], ["N", 0.5, 0.8333, 0.3434], ["N", 0.5, 0.3333, 0.3434], ["N", 0.6667, 0.6667, 0.3434], ["N", 0.8333, 1.0, 0.3434], ["N", 0.6667, 0.1667, 0.3434], ["N", 0.8333, 0.5, 0.3434], ["N", 0.0, 0.8333, 0.3434], ["N", 1.0, 0.3333, 0.3434], ["H", 0.3333, 1.0, 0.3228], ["H", 0.1667, 0.1667, 0.3228], ["H", 0.3333, 0.5, 0.3228], ["H", 0.5, 0.8333, 0.3228], ["H", 0.6667, 0.6667, 0.3228], ["H", 0.6667, 0.1667, 0.3228], ["H", 0.8333, 0.5, 0.3228], ["H", 0.0, 0.8333, 0.3228], ["H", 1.0, 0.3333, 0.3228], ["Ga", 0.998, 0.498, 0.003], ["Ga", 0.1623, 0.8242, 0.9985], ["Ga", 0.9972, 0.9972, 0.0008], ["Ga", 0.1679, 0.3337, 0.0001], ["Ga", 0.328, 0.6649, 0.9996], ["Ga", 0.333, 0.1667, 0.006], ["Ga", 0.5022, 0.5018, 0.9992], ["Ga", 0.6619, 0.8365, 0.9987], ["Ga", 0.4988, 0.9958, 0.999], ["Ga", 0.6666, 0.3348, 0.9989], ["Ga", 0.8268, 0.6609, 0.9984], ["Ga", 0.8375, 0.1666, 0.9999], ["N", 0.1657, 0.6662, 0.0148], ["N", 0.3293, 0.996, 0.0117], ["N", 0.1654, 0.1648, 0.0139], ["N", 0.334, 0.4996, 0.0119], ["N", 0.4938, 0.8289, 0.0134], ["N", 0.4993, 0.3326, 0.0138], ["N", 0.6659, 0.6716, 0.0125], ["N", 0.832, 0.9988, 0.0133], ["N", 0.6679, 0.1663, 0.0111], ["N", 0.8309, 0.4984, 0.0138], ["N", 0.9976, 0.8295, 0.0112], ["N", 0.0021, 0.3323, 0.014], ["Ga", 0.1673, 0.6669, 0.0529], ["Ga", 0.3327, 0.9974, 0.0522], ["Ga", 0.1653, 0.1666, 0.0531], ["Ga", 0.3338, 0.5005, 0.0516], ["Ga", 0.4993, 0.832, 0.052], ["Ga", 0.5016, 0.335, 0.0529], ["Ga", 0.667, 0.6684, 0.0516], ["Ga", 0.8323, 0.9994, 0.0522], ["Ga", 0.6673, 0.1671, 0.0513], ["Ga", 0.8328, 0.5002, 0.0524], ["Ga", 0.9993, 0.8318, 0.0513], ["Ga", 0.0002, 0.333, 0.0527], ["N", 0.0, 0.5, 0.0653], ["N", 0.1667, 0.8333, 0.0653], ["N", 0.0, 0.0, 0.0653], ["N", 0.1667, 0.3333, 0.0653], ["N", 0.3333, 0.6667, 0.0653], ["N", 0.3333, 0.1667, 0.0653], ["N", 0.5, 0.5, 0.0653], ["N", 0.6667, 0.8333, 0.0653], ["N", 0.5, 0.0, 0.0653], ["N", 0.6667, 0.3333, 0.0653], ["N", 0.8333, 0.6667, 0.0653], ["N", 0.8333, 0.1667, 0.0653], ["Ga", 0.0, 0.5, 0.1047], ["Ga", 0.1667, 0.8333, 0.1047], ["Ga", 0.0, 0.0, 0.1047], ["Ga", 0.1667, 0.3333, 0.1047], ["Ga", 0.3333, 0.6667, 0.1047], ["Ga", 0.3333, 0.1667, 0.1047], ["Ga", 0.5, 0.5, 0.1047], ["Ga", 0.6667, 0.8333, 0.1047], ["Ga", 0.5, 0.0, 0.1047], ["Ga", 0.6667, 0.3333, 0.1047], ["Ga", 0.8333, 0.6667, 0.1047], ["Ga", 0.8333, 0.1667, 0.1047], ["N", 0.1667, 0.6667, 0.1177], ["N", 0.3333, 1.0, 0.1177], ["N", 0.1667, 0.1667, 0.1177], ["N", 0.3333, 0.5, 0.1177], ["N", 0.5, 0.8333, 0.1177], ["N", 0.5, 0.3333, 0.1177], ["N", 0.6667, 0.6667, 0.1177], ["N", 0.8333, 1.0, 0.1177], ["N", 0.6667, 0.1667, 0.1177], ["N", 0.8333, 0.5, 0.1177], ["N", 0.0, 0.8333, 0.1177], ["N", 1.0, 0.3333, 0.1177], ["Ga", 0.1667, 0.6667, 0.1571], ["Ga", 0.3333, 1.0, 0.1571], ["Ga", 0.1667, 0.1667, 0.1571], ["Ga", 0.3333, 0.5, 0.1571], ["Ga", 0.5, 0.8333, 0.1571], ["Ga", 0.5, 0.3333, 0.1571], ["Ga", 0.6667, 0.6667, 0.1571], ["Ga", 0.8333, 1.0, 0.1571], ["Ga", 0.6667, 0.1667, 0.1571], ["Ga", 0.8333, 0.5, 0.1571], ["Ga", 0.0, 0.8333, 0.1571], ["Ga", 1.0, 0.3333, 0.1571], ["N", 0.0, 0.5, 0.17], ["N", 0.1667, 0.8333, 0.17], ["N", 0.0, 0.0, 0.17], ["N", 0.1667, 0.3333, 0.17], ["N", 0.3333, 0.6667, 0.17], ["N", 0.3333, 0.1667, 0.17], ["N", 0.5, 0.5, 0.17], ["N", 0.6667, 0.8333, 0.17], ["N", 0.5, 0.0, 0.17], ["N", 0.6667, 0.3333, 0.17], ["N", 0.8333, 0.6667, 0.17], ["N", 0.8333, 0.1667, 0.17], ["Ga", 0.0, 0.5, 0.2095], ["Ga", 0.1667, 0.8333, 0.2095], ["Ga", 0.0, 0.0, 0.2095], ["Ga", 0.1667, 0.3333, 0.2095], ["Ga", 0.3333, 0.6667, 0.2095], ["Ga", 0.3333, 0.1667, 0.2095], ["Ga", 0.5, 0.5, 0.2095], ["Ga", 0.6667, 0.8333, 0.2095], ["Ga", 0.5, 0.0, 0.2095], ["Ga", 0.6667, 0.3333, 0.2095], ["Ga", 0.8333, 0.6667, 0.2095], ["Ga", 0.8333, 0.1667, 0.2095], ["N", 0.1667, 0.6667, 0.2224], ["N", 0.3333, 1.0, 0.2224], ["N", 0.1667, 0.1667, 0.2224], ["N", 0.3333, 0.5, 0.2224], ["N", 0.5, 0.8333, 0.2224], ["N", 0.5, 0.3333, 0.2224], ["N", 0.6667, 0.6667, 0.2224], ["N", 0.8333, 1.0, 0.2224], ["N", 0.6667, 0.1667, 0.2224], ["N", 0.8333, 0.5, 0.2224], ["N", 0.0, 0.8333, 0.2224], ["N", 1.0, 0.3333, 0.2224], ["H", 0.3333, 1.0, 0.243], ["H", 0.1667, 0.1667, 0.243], ["H", 0.3333, 0.5, 0.243], ["H", 0.5, 0.8333, 0.243], ["H", 0.6667, 0.6667, 0.243], ["H", 0.6667, 0.1667, 0.243], ["H", 0.8333, 0.5, 0.243], ["H", 0.0, 0.8333, 0.243], ["H", 1.0, 0.3333, 0.243], ["Hf", 0.8532, 0.2252, 0.9163], ["Hf", 0.6131, 0.0221, 0.637], ["O", 0.4159, 0.313, 0.6953], ["O", 0.7026, 0.4139, 0.6361], ["O", 0.6508, 0.4906, 0.921], ["O", 0.0942, 0.6279, 0.6811], ["O", 0.5837, 0.0263, 0.8418], ["O", 0.8367, 0.7471, 0.7426], ["O", 0.1445, 0.7709, 0.9623], ["O", 0.189, 0.304, 0.6814], ["P", 0.8172, 0.7271, 0.7752], ["P", 0.1429, 0.6353, 0.9536], ["O", 0.9434, 0.7311, 0.7868], ["O", 0.027, 0.3866, 0.8945], ["O", 0.9716, 0.4186, 0.764], ["O", 0.7478, 0.1365, 0.6679], ["O", 0.5342, 0.1867, 0.8706], ["O", 0.5245, 0.4929, 0.9635], ["O", 0.8735, 0.2193, 0.6019], ["P", 0.2893, 0.6723, 0.8028], ["O", 0.6931, 0.6312, 0.6392], ["Hf", 0.486, 0.2191, 0.7826], ["O", 0.2517, 0.7109, 0.7754], ["O", 0.8804, 0.4813, 0.8105], ["O", 0.2004, 0.1524, 0.7529], ["O", 0.5727, 0.2447, 0.5954], ["P", 0.4348, 0.6014, 0.7056], ["O", 0.9309, 0.3557, 0.6914], ["O", 0.142, 0.2137, 0.7967], ["P", 0.8605, 0.9247, 0.6189], ["P", 0.6555, 0.4922, 0.9503], ["O", 0.8496, 0.6197, 0.6039], ["O", 0.0128, 0.4812, 0.6017], ["O", 0.8087, 0.8612, 0.7838], ["O", 0.9036, 0.1943, 0.9642], ["O", 0.0017, 0.1644, 0.9232], ["Hf", 0.1449, 0.9836, 0.6288], ["O", 0.3016, 0.1138, 0.8029], ["O", 0.5014, 0.6652, 0.6259], ["P", 0.9936, 0.5024, 0.9021], ["O", 0.6317, 0.9033, 0.807], ["O", 0.7803, 0.1534, 0.7185], ["O", 0.7656, 0.8199, 0.5972], ["O", 0.1407, 0.3436, 0.6013], ["O", 0.1562, 0.8613, 0.6036], ["O", 0.7207, 0.0066, 0.7618], ["O", 0.9804, 0.588, 0.8813], ["P", 0.5703, 0.9328, 0.9444], ["O", 0.1854, 0.0989, 0.704], ["O", 0.7382, 0.1351, 0.8818], ["O", 0.5385, 0.4939, 0.6], ["P", 0.3737, 0.6942, 0.6309], ["O", 0.4828, 0.564, 0.7304], ["O", 0.5616, 0.7466, 0.766], ["O", 0.6481, 0.2524, 0.7527], ["O", 0.6569, 0.8899, 0.9641], ["O", 0.1617, 0.2924, 0.9636], ["P", 0.269, 0.2252, 0.6838], ["Hf", 0.4598, 0.5208, 0.7735], ["O", 0.2786, 0.6412, 0.9632], ["O", 0.4439, 0.8323, 0.6456], ["Hf", 0.1205, 0.4496, 0.6759], ["O", 0.0024, 0.0311, 0.6031], ["O", 0.473, 0.9632, 0.9634], ["O", 0.5023, 0.0347, 0.7934], ["P", 0.023, 0.1681, 0.9534], ["O", 0.0142, 0.349, 0.6423], ["O", 0.3021, 0.1521, 0.6054], ["P", 0.2264, 0.0574, 0.7325], ["O", 0.4969, 0.1074, 0.6447], ["O", 0.6271, 0.317, 0.81], ["O", 0.1384, 0.9087, 0.7373], ["O", 0.673, 0.276, 0.6946], ["O", 0.5907, 0.9931, 0.5985], ["O", 0.1232, 0.6123, 0.9229], ["P", 0.5379, 0.5484, 0.6282], ["P", 0.6482, 0.1647, 0.8635], ["O", 0.9992, 0.1936, 0.7561], ["P", 0.03, 0.7146, 0.674], ["Hf", 0.0291, 0.5929, 0.7821], ["P", 0.5237, 0.9538, 0.8152], ["O", 0.9103, 0.6239, 0.6527], ["O", 0.1288, 0.8556, 0.6625], ["P", 0.7807, 0.227, 0.6928], ["O", 0.3849, 0.8134, 0.8204], ["O", 0.9717, 0.6192, 0.7404], ["Hf", 0.4851, 0.2562, 0.6281], ["O", 0.944, 0.7308, 0.698], ["O", 0.495, 0.8332, 0.9228], ["O", 0.4053, 0.3608, 0.8022], ["O", 0.7841, 0.984, 0.6335], ["O", 0.6813, 0.0818, 0.9345], ["O", 0.931, 0.8722, 0.6385], ["O", 0.3255, 0.7001, 0.6027], ["P", 0.144, 0.2445, 0.7661], ["O", 0.6787, 0.5998, 0.7812], ["O", 0.267, 0.5761, 0.6474], ["P", 0.011, 0.3481, 0.6117], ["P", 0.873, 0.6472, 0.7254], ["O", 0.7339, 0.5238, 0.7174], ["P", 0.6748, 0.8788, 0.7779], ["P", 0.7712, 0.3321, 0.8158], ["O", 0.017, 0.5071, 0.9665], ["P", 0.792, 0.5675, 0.6315], ["O", 0.2519, 0.3951, 0.7602], ["O", 0.2688, 0.1554, 0.6569], ["O", 0.45, 0.4243, 0.6453], ["O", 0.3854, 0.1196, 0.734], ["O", 0.6536, 0.3587, 0.9633], ["O", 0.2416, 0.2285, 0.8434], ["Hf", 0.5687, 0.3197, 0.723], ["O", 0.8639, 0.4098, 0.9212], ["O", 0.7882, 0.2257, 0.7988], ["O", 0.1482, 0.5929, 0.8163], ["O", 0.7696, 0.2899, 0.8455], ["Hf", 0.8237, 0.2256, 0.7581], ["O", 0.5297, 0.6742, 0.6834], ["O", 0.0066, 0.0302, 0.9641], ["O", 0.4974, 0.3694, 0.7563], ["P", 0.2739, 0.228, 0.8153], ["O", 0.3725, 0.5975, 0.8012], ["O", 0.7893, 0.6235, 0.9629], ["O", 0.2831, 0.5583, 0.7046]]}, "definitions": "The barrier for holes is the channel's valence edge less the insulator's, and that for electrons is the insulator's conduction edge less the channel's. By our own rule, the glass's valence edge passes over one filled level for every 20 anions, which in oxides usually puts it 0.2 to 0.7 eV under the highest, and with nitrogen can put it further. Its conduction edge passes over up to as many empty levels that are spread over fewer than ten atoms.", "run_times": ["r²SCAN and HSE06 on the channel's crystal (4 atoms): 11 s on 16 vCPUs (Intel Xeon).", "melt, quench and vibrations of the glass with PET-MAD, 6 runs (107 atoms): 994 to 3,502 s each on 4 vCPUs (AMD EPYC, Intel Xeon).", "r²SCAN relaxation of the glass in the DFT code, 6 runs (107 atoms): 301 to 985 s each on 16 vCPUs (AMD EPYC, Intel Xeon).", "levels of the glass in the DFT code, once with HSE06 and twice with dielectric-dependent PBE0, 6 runs (107 atoms): 343 to 1,251 s each on 16 vCPUs (AMD EPYC, Intel Xeon).", "melt and quench of the insulator on the channel with PET-MAD, 10 runs (291 atoms): 804 to 2,392 s each on 16 vCPUs (AMD EPYC, Intel Xeon).", "r²SCAN relaxation of the stack in the DFT code, 10 runs (381 atoms): 483 to 1,028 s each on 16 vCPUs (AMD EPYC, Intel Xeon)."]}